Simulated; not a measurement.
{"formula": "Rb7Au5O2", "space_group": "Immm", "property": "Bader charges", "method": {"name": "r²SCAN, with Bader's analysis of the density", "program": "our DFT code", "known_error": "In our tests on over 100 crystals, our DFT code's and VASP's mean charges of an element differed by 0.01 e in the median, and by about 0.3 e at most, in perchlorates, where our DFT code's match a calculation with all the electrons."}, "notes": ["Sites are numbered by element in the order of the structure's list, and are given only where an element's atoms differ by 0.05 e or more.", "A Bader charge is not an oxidation state: in a salt it's usually smaller, and in an alloy it also counts how the atoms share the space.", "Our own script averages the atoms' charges, and gives any maximum of the density on a bond between two like atoms of a non-metal or metalloid to those atoms.", "The values leave out spin–orbit coupling.", "The remaining notes are on the crystal's structure and ground state.", "In an intermetallic compound, boride, carbide or silicide of a transition metal, the gap in r²SCAN can be too wide as well as too narrow.", "With spin–orbit coupling a gap in r²SCAN is usually too narrow, so it needn't be nearer the real one than the gap without."], "values": {"mean_charges_e": {"Rb": 0.79, "Au": -0.61, "O": -1.24}, "charges_of_unlike_sites_e": {"Au1": 0.11, "Au2": -0.78, "Au3": -0.8}, "mean_basin_volumes_Å3": {"Rb": 27.6, "Au": 42.5, "O": 16.5}}, "structure": {"cell": {"a": 5.681, "b": 9.345, "c": 16.535}, "sites": [["Rb", "2a", 0, 0, 0], ["Rb", "4h", 0, 0.2108, 0.5], ["Rb", "8l", 0, 0.278, 0.1669], ["Au", "2d", 0.5, 0, 0.5], ["Au", "4i", 0, 0, 0.3079], ["Au", "4j", 0.5, 0, 0.1523], ["O", "4g", 0, 0.2849, 0]], "relaxed_in": "r²SCAN", "starting_structure": "a measured one from the Crystallography Open Database"}, "ground_state": {"method": "r²SCAN", "program": "our DFT code", "energy_above_hull_meV_per_atom": 4, "magnetic_order": "none"}, "run_times": {"this_property": ["Our DFT code, r²SCAN single point with Bader charges (14 atoms, 96 k-points): 31 s on 4 vCPUs (AMD EPYC)."]}}